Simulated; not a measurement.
{"formula": "Mg4RhPtSn2", "space_group": "P-6m2", "property": "electric field gradients and quadrupole couplings", "method": {"name": "r²SCAN", "program": "dft", "known_error": "These runs use's own PAW data, which differ from the ground state's."}, "notes": ["The gradients are for atoms at rest. Vzz is the tensor's principal value of largest size. A coupling is the size of eQVzz/h, for the isotope's tabulated quadrupole moment Q (Stone, IAEA, INDC(NDS)-0833, 2021). A site's number counts its element's sites in the structure's order.", "Spin–orbit coupling is left out, which can move the gradients at and beside Pt and Sn. In our tests it moved some heavy elements' by next to nothing, and Bi's in Bi₂Se₃ by over half.", "We haven't compared a gradient at Pt with measurement, so the known error doesn't cover it."], "caution": "Some of these results are doubtful; see the notes after them.", "structure": {"cell": {"a": 4.563, "c": 8.58}, "sites": [["Mg", "2g", 0, 0, 0.3222], ["Mg", "2h", "1/3", "2/3", 0.1698], ["Rh", "1a", 0, 0, 0], ["Pt", "1d", "1/3", "2/3", 0.5], ["Sn", "1e", "2/3", "1/3", 0], ["Sn", "1f", "2/3", "1/3", 0.5]], "relaxed_in": "r²SCAN", "starting_structure": "a calculated one from the Open Quantum Materials Database"}, "values": {"sites": {"Mg1": {"Vzz_1e21_V_per_m2": -1.04, "asymmetry": 0.0, "isotope": "25Mg", "quadrupole_coupling_size_MHz": 5.02, "highest_NQR_line_MHz": 1.51}, "Mg2": {"Vzz_1e21_V_per_m2": -0.32, "asymmetry": 0.0, "isotope": "25Mg", "quadrupole_coupling_size_MHz": 1.52, "highest_NQR_line_MHz": 0.456}, "Rh": {"Vzz_1e21_V_per_m2": null}, "Pt": {"Vzz_1e21_V_per_m2": 3.14, "asymmetry": 0.0, "Vzz_axis": "along c (towards a neighbouring Mg)"}, "Sn1": {"Vzz_1e21_V_per_m2": 29.6, "asymmetry": 0.0}, "Sn2": {"Vzz_1e21_V_per_m2": 26.3, "asymmetry": 0.0}}}, "ground_state": {"method": "r²SCAN", "program": "dft", "energy_above_hull_meV_per_atom": 0, "magnetic_order": "none"}, "notes_on_the_results": {"notes": ["In 10²¹ V/m², Vzz comes out as −0.09 (asymmetry 0.00) at Rh. That isn't given as a value, since it changes much with the k-points.", "By Löwdin's projections in the DFT code, Pt's d orbitals hold 9.28 electrons, and dxy + dx²−y² − (dxz + dyz)/2 − dz² is −0.06, with z along the axis of Vzz. These counts move charge from anions to cations, so they compare only between sites with like neighbours, and to about 0.03 electron. A positive imbalance makes Vzz more positive, but uneven p orbitals, which aren't counted, often outweigh it.", "The gradient at Pt is what is left of large parts that cancel.", "At Mg1, Mg2, Sn1 and Sn2, a coarser mesh of k-points may change the gradient by up to a quarter, or by 0.04 × 10²¹ V/m² where it is small."]}, "run_times": {"this_property": ["r²SCAN single point with electric field gradients (8 atoms, 3,240 k-points): 60 s on 4 vCPUs (Intel Xeon).", "r²SCAN single point with electric field gradients on a coarser k-mesh as a check (8 atoms, 1,568 k-points): 51 s on 4 vCPUs (Intel Xeon).", "r²SCAN single point (8 atoms, 726 k-points): 27 s on 4 vCPUs (AMD EPYC).", "Together these used 9.2 vCPU-minutes."]}}